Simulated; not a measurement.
{"material": "amorphous SiO₂/largely crystalline HfO₂ with an oxide layer of 50% Nb and 50% Zr, at 10.9×10¹⁴ cations/cm²", "family": "thinner and thicker dipole layers between amorphous silica and largely crystalline hafnia", "design": {"dopant": "Zr", "codopant": "Nb", "share": 50, "cations": 12}, "added_cations_1e14_per_cm2": {"Nb": 5.44, "Zr": 5.44}, "method": "Learned potentials made this structure. NEP89 quenched the two films, and PET-MAD relaxed them, and then, with every mass set to 25 u, melted the middle of the stack at 5000 K, held it at 3200 K for 4.5 ps, cooled it to 1400 K in 9 ps and then to 100 K, and relaxed it. r²SCAN at 500 eV (PAW, Γ point, dipole correction) then relaxed it for up to 12 steps, towards 0.12 eV/Å. Atoms tagged 0 stayed where the potentials put them, and those tagged 2 moved as one body. The undoped stacks' and crystalline oxides' values were calculated beforehand in the DFT code, with the same PAW files. A threshold shift is the vacuum step of a blank, which is the same stack with a layer of HfO₂, less this stack's. The blank's layer has as many cations as this one. What HSE06 adds to the blank is taken from a blank with eight. No cell was tested for whether bonds still join the silica to the hafnia.", "check_against_measurements": "At this dose the method failed its check. With La, Al and Y, mean shifts from the blank were 0.37 V off, where predicting no shift gives 0.29, though the three came out in the measured order. From the stack with no layer, which wasn't the check's zero, they were 0.20 V off. The measured values were interpolated or scaled from other doses, and the other elements and quantities are unchecked at this one. No measured shift was compared for Nb. No measured shift was compared for Zr.", "limits": "There is no silicon channel, gate metal or fixed charge, and the layer was put at the interface by hand. The potentials have no explicit long-range electrostatics. PET-MAD's energies favour large dipoles more than r²SCAN's do, so it probably exaggerates differences between layers. The slab's free faces can set its gap. The melt's height is fixed by an assumed volume for each oxide, which the added thickness mostly repeats.", "note": "This is one small glass. Its step scatters from glass to glass by 0.6 to 1.2 V, depending on the layer, so only the mean of many is a prediction. A state's shares are as the DFT code divides it among the atoms, and another division would give other shares.", "zero_of_the_shifts": "The blank only adds HfO₂ to HfO₂, which should shift nothing, yet its vacuum step lies 0.41 ± 0.05 V from that of the stack with no layer, for an unknown cause. So the zero of these shifts is unsure by about that much, and those from the blank were mostly more negative than the measured ones. This layer's mean shift is negative from the blank and positive from the stack with no layer, so the calculation doesn't show which way it moves a threshold.", "threshold_shift_of_all_cells_V": {"mean": -0.252, "standard_error": 0.07, "cells": 127, "mean_from_the_stack_with_no_layer": 0.148}, "r2SCAN": {"vacuum_step_hafnia_less_silica_eV": -0.135, "slab_gap_eV": 3.206, "highest_filled_state_shares": {"Si": 0.0, "O": 0.95, "Hf": 0.05, "Nb": 0.0, "Zr": 0.0}, "lowest_empty_state_shares": {"Si": 0.01, "O": 0.33, "Hf": 0.01, "Nb": 0.61, "Zr": 0.04}, "threshold_shift_V": -0.604, "largest_force_left_eV_per_angstrom": 0.117, "dopants": {"Nb": {"effective_coordination_number": 4.55, "oxygen_bond_angstrom": 1.91, "share_of_its_oxygens_on_Si": 0.29, "share_of_its_oxygens_on_Hf": 0.43}, "Zr": {"effective_coordination_number": 5.76, "oxygen_bond_angstrom": 2.112, "share_of_its_oxygens_on_Si": 0.23, "share_of_its_oxygens_on_Hf": 0.47}}, "Si_O_Si_bridges": 42, "oxygens_on_one_Si": 12, "O_O_bonds": 0}, "structure_from_the_learned_potentials": {"cell_angstrom": [10.5, 10.5, 32.0], "elements": "Si O O Si Si Si Si O O Si Si O Si O O O O O O Si O O Si O O O O Si O Si O Si O O O O O O Si O O O Si O Si O Si Si O Si O Si Si O O Si O O O O O O O Si O Si O O O O O O O O O O Hf O O O O O O Hf Hf O Hf Hf Hf Hf O Hf O O Hf Hf Hf O O O O O O Hf Hf O O O O O O O Hf O O Hf O O O O O Hf O Hf O O O O O O O Hf O Hf O Hf Hf O O O Hf O Hf Hf Nb O O O O O O O O Zr O Nb O O Zr O O O O Nb Nb Zr O O O O Zr O Nb O O O Zr O O O Zr O Nb", "tags": "111001111100101010001101100110101000101010111000011100101001101101110101111211211211111112111211211121221121112122111221211122121221121121112211111111111111111111111111111111111111111", "positions_angstrom": [[0.433, 8.123, 13.256], [4.042, 4.982, 10.459], [4.418, 7.016, 12.456], [3.596, 3.694, 6.62], [5.059, 10.08, 8.44], [7.24, 4.995, 11.944], [4.288, 5.431, 12.011], [0.228, 9.177, 12.064], [0.994, 1.728, 12.359], [1.549, 5.42, 12.892], [6.963, 6.134, 8.207], [6.933, 4.547, 8.498], [9.671, 9.842, 11.033], [4.485, 0.013, 5.229], [7.942, 0.067, 17.536], [4.47, 0.942, 7.744], [1.354, 6.574, 16.269], [0.477, 1.61, 7.887], [4.698, 9.013, 7.292], [1.615, 8.083, 7.079], [3.122, 0.412, 15.814], [10.089, 5.6, 9.396], [4.222, 6.594, 6.573], [9.982, 2.997, 10.642], [7.656, 3.873, 10.85], [10.227, 4.294, 7.229], [6.672, 10.283, 8.606], [4.768, 7.672, 13.948], [2.868, 10.499, 11.708], [5.058, 1.201, 6.226], [8.299, 4.704, 15.596], [3.952, 9.093, 5.828], [10.328, 10.49, 9.734], [4.401, 7.62, 5.292], [2.312, 8.982, 5.87], [0.42, 6.954, 7.006], [1.509, 7.024, 12.753], [8.428, 6.353, 7.505], [4.144, 3.47, 9.781], [5.656, 6.439, 7.315], [0.799, 4.982, 14.241], [4.059, 3.789, 8.167], [2.626, 1.572, 12.014], [3.198, 2.522, 10.796], [7.098, 3.248, 9.432], [4.502, 2.638, 5.776], [7.608, 0.792, 7.707], [0.862, 3.185, 7.704], [8.03, 2.126, 8.579], [7.332, 7.84, 10.732], [8.607, 6.53, 17.032], [0.292, 4.343, 10.188], [9.959, 5.845, 7.745], [2.048, 3.235, 6.604], [9.036, 0.684, 11.687], [10.395, 0.1, 8.141], [8.678, 8.689, 10.543], [1.39, 3.783, 9.131], [3.802, 5.15, 5.971], [4.439, 9.714, 9.838], [5.402, 0.891, 12.336], [8.996, 0.065, 7.278], [3.076, 4.877, 12.93], [2.16, 7.838, 15.606], [0.916, 9.347, 7.88], [9.912, 2.023, 11.94], [5.611, 2.727, 9.844], [6.778, 7.26, 9.345], [6.688, 1.162, 6.391], [0.876, 4.866, 11.563], [2.917, 7.122, 7.488], [7.632, 6.495, 11.554], [3.934, 10.425, 22.889], [1.544, 3.747, 21.96], [0.938, 8.912, 22.078], [6.785, 0.241, 26.771], [8.045, 2.707, 20.756], [8.389, 8.656, 15.806], [8.715, 6.017, 25.13], [1.224, 2.682, 15.32], [3.653, 6.961, 18.51], [9.979, 3.977, 24.389], [4.093, 8.158, 20.833], [5.025, 6.987, 22.322], [8.339, 8.413, 17.872], [1.623, 5.263, 18.659], [2.074, 2.108, 20.53], [2.816, 9.536, 21.521], [0.238, 2.326, 23.401], [5.312, 5.817, 25.64], [3.328, 3.528, 19.821], [5.622, 2.21, 23.804], [0.319, 0.452, 16.594], [3.625, 9.409, 25.598], [7.041, 10.135, 22.01], [10.335, 5.879, 23.844], [7.651, 7.595, 24.424], [4.218, 2.676, 22.395], [5.388, 4.874, 19.179], [6.452, 8.462, 22.948], [6.697, 4.819, 26.614], [6.726, 1.696, 21.941], [0.417, 7.518, 24.894], [5.545, 9.86, 25.58], [8.201, 6.32, 21.056], [9.047, 7.395, 22.888], [7.459, 2.684, 24.681], [6.336, 9.616, 20.227], [0.361, 2.994, 19.785], [3.39, 7.806, 23.183], [2.037, 2.48, 24.515], [0.641, 6.952, 20.283], [2.789, 0.552, 24.343], [6.11, 7.888, 25.75], [6.184, 6.126, 23.835], [5.141, 3.77, 20.772], [10.328, 3.883, 17.175], [6.43, 0.273, 23.963], [4.671, 4.104, 24.617], [6.703, 3.641, 17.276], [3.558, 6.549, 26.142], [3.001, 4.098, 23.473], [6.517, 7.574, 18.128], [10.285, 9.038, 20.379], [8.593, 9.275, 25.042], [9.937, 0.809, 24.485], [9.425, 2.336, 21.988], [8.95, 2.404, 26.72], [9.783, 5.246, 21.984], [1.886, 5.643, 24.108], [4.505, 1.295, 25.167], [0.517, 4.898, 20.422], [7.113, 4.34, 21.331], [8.227, 0.933, 25.601], [4.159, 5.19, 21.986], [10.236, 9.278, 23.76], [8.351, 4.06, 25.815], [8.997, 9.897, 22.03], [1.558, 1.031, 22.319], [6.099, 2.181, 19.517], [2.508, 7.676, 24.898], [1.504, 9.607, 24.646], [3.642, 4.967, 18.329], [8.476, 4.582, 17.645], [1.281, 4.388, 16.005], [9.157, 2.646, 13.231], [1.318, 8.794, 14.524], [6.296, 6.839, 20.778], [10.278, 8.446, 18.235], [9.88, 0.169, 14.24], [9.586, 7.414, 13.767], [1.852, 9.156, 19.503], [6.211, 7.178, 14.479], [8.131, 6.696, 14.918], [3.56, 7.312, 14.987], [6.735, 1.851, 17.772], [10.089, 0.377, 19.628], [7.984, 4.922, 13.364], [10.322, 1.652, 18.152], [3.28, 0.528, 20.187], [4.609, 9.302, 13.712], [6.114, 2.709, 14.325], [6.907, 0.155, 14.589], [5.29, 8.329, 19.259], [4.737, 9.88, 11.736], [1.516, 7.341, 18.431], [2.279, 8.732, 16.938], [3.184, 1.708, 13.564], [8.511, 2.606, 18.72], [3.074, 4.321, 16.503], [2.805, 10.427, 18.011], [8.394, 2.038, 15.968], [7.85, 3.203, 14.476], [6.311, 8.779, 11.525], [4.634, 9.653, 18.16], [5.696, 4.756, 12.347], [1.345, 0.77, 14.863], [8.561, 7.998, 20.006], [1.878, 1.669, 18.395], [5.42, 1.341, 16.591], [4.888, 0.941, 14.604], [9.038, 5.169, 19.557], [8.499, 0.051, 15.451]]}, "structure_after_r2SCAN": {"cell_angstrom": [10.5, 10.5, 32.0], "elements": "Si O O Si Si Si Si O O Si Si O Si O O O O O O Si O O Si O O O O Si O Si O Si O O O O O O Si O O O Si O Si O Si Si O Si O Si Si O O Si O O O O O O O Si O Si O O O O O O O O O O Hf O O O O O O Hf Hf O Hf Hf Hf Hf O Hf O O Hf Hf Hf O O O O O O Hf Hf O O O O O O O Hf O O Hf O O O O O Hf O Hf O O O O O O O Hf O Hf O Hf Hf O O O Hf O Hf Hf Nb O O O O O O O O Zr O Nb O O Zr O O O O Nb Nb Zr O O O O Zr O Nb O O O Zr O O O Zr O Nb", "tags": "111001111100101010001101100110101000101010111000011100101001101101110101111211211211111112111211211121221121112122111221211122121221121121112211111111111111111111111111111111111111111", "positions_angstrom": [[0.727, 8.175, 13.22], [4.217, 5.034, 10.406], [4.66, 6.984, 12.439], [3.596, 3.694, 6.62], [5.059, 10.08, 8.44], [7.329, 4.954, 11.994], [4.456, 5.427, 11.975], [0.453, 9.233, 12.045], [1.16, 1.8, 12.417], [1.723, 5.473, 12.824], [6.963, 6.134, 8.207], [6.933, 4.547, 8.498], [9.798, 9.839, 11.086], [4.485, 0.013, 5.229], [8.206, 0.064, 17.434], [4.47, 0.942, 7.744], [1.643, 6.66, 16.28], [0.477, 1.61, 7.887], [4.698, 9.013, 7.292], [1.615, 8.083, 7.079], [3.566, 0.532, 15.755], [10.092, 5.588, 9.397], [4.222, 6.594, 6.573], [10.059, 3.001, 10.735], [7.742, 3.878, 10.845], [10.227, 4.294, 7.229], [6.672, 10.283, 8.606], [5.034, 7.672, 13.91], [3.02, 10.58, 11.77], [5.058, 1.201, 6.226], [9.048, 4.801, 15.517], [3.952, 9.093, 5.828], [10.302, 10.506, 9.729], [4.401, 7.62, 5.292], [2.312, 8.982, 5.87], [0.42, 6.954, 7.006], [1.766, 7.073, 12.648], [8.428, 6.353, 7.505], [4.227, 3.504, 9.77], [5.656, 6.439, 7.315], [1.071, 5.077, 14.231], [4.059, 3.789, 8.167], [2.779, 1.656, 12.039], [3.273, 2.593, 10.786], [7.145, 3.26, 9.441], [4.502, 2.638, 5.776], [7.608, 0.792, 7.707], [0.862, 3.185, 7.704], [8.03, 2.126, 8.579], [7.443, 7.816, 10.754], [8.775, 6.606, 17.014], [0.32, 4.352, 10.209], [9.959, 5.845, 7.745], [2.048, 3.235, 6.604], [9.223, 0.668, 11.823], [10.395, 0.1, 8.141], [8.825, 8.634, 10.664], [1.39, 3.783, 9.131], [3.802, 5.15, 5.971], [4.462, 9.704, 9.847], [5.566, 0.957, 12.284], [8.996, 0.065, 7.278], [3.215, 4.861, 12.83], [2.479, 7.893, 15.592], [0.916, 9.347, 7.88], [10.063, 2.042, 12.051], [5.666, 2.722, 9.833], [6.867, 7.252, 9.362], [6.688, 1.162, 6.391], [0.941, 4.93, 11.549], [2.917, 7.122, 7.488], [7.68, 6.466, 11.593], [4.292, 10.627, 22.857], [1.915, 3.976, 21.944], [1.251, 9.13, 22.025], [7.148, 0.494, 26.728], [8.482, 2.971, 20.683], [8.658, 8.679, 15.735], [9.078, 6.27, 25.088], [1.491, 2.765, 15.376], [4.032, 7.112, 18.518], [10.342, 4.23, 24.346], [4.432, 8.361, 20.801], [5.405, 7.216, 22.276], [8.657, 8.489, 17.834], [2.047, 5.435, 18.732], [2.53, 2.325, 20.564], [3.156, 9.72, 21.515], [0.602, 2.585, 23.382], [5.676, 6.071, 25.597], [3.756, 3.748, 19.827], [5.984, 2.467, 23.769], [1.098, 0.52, 16.79], [3.989, 9.662, 25.556], [7.364, 10.397, 21.953], [10.695, 6.129, 23.812], [8.015, 7.849, 24.381], [4.55, 2.879, 22.352], [5.844, 4.958, 19.051], [6.806, 8.713, 22.894], [7.06, 5.072, 26.571], [7.062, 1.988, 21.837], [0.78, 7.771, 24.851], [5.908, 10.113, 25.537], [8.55, 6.506, 21.047], [9.386, 7.612, 22.833], [7.822, 2.937, 24.638], [6.679, 9.832, 20.18], [0.72, 3.118, 19.847], [3.757, 8.019, 23.146], [2.4, 2.734, 24.472], [0.926, 7.13, 20.256], [3.152, 0.805, 24.3], [6.474, 8.141, 25.708], [6.551, 6.375, 23.796], [5.565, 3.962, 20.748], [10.775, 4.066, 17.288], [6.794, 0.526, 23.92], [5.034, 4.357, 24.574], [7.245, 3.67, 16.868], [3.922, 6.802, 26.099], [3.369, 4.358, 23.44], [6.793, 7.796, 18.073], [10.606, 9.211, 20.324], [8.957, 9.528, 24.999], [10.301, 1.062, 24.443], [9.747, 2.533, 21.997], [9.313, 2.658, 26.677], [10.144, 5.442, 21.965], [2.249, 5.896, 24.065], [4.869, 1.548, 25.124], [0.862, 5.067, 20.409], [7.497, 4.566, 21.33], [8.59, 1.186, 25.558], [4.577, 5.393, 21.946], [10.601, 9.542, 23.727], [8.714, 4.313, 25.772], [9.305, 10.115, 21.958], [1.918, 1.255, 22.323], [6.535, 2.388, 19.368], [2.872, 7.929, 24.855], [1.867, 9.86, 24.604], [4.05, 5.136, 18.301], [8.867, 4.69, 17.6], [1.619, 4.513, 15.981], [9.326, 2.671, 13.35], [1.641, 8.809, 14.476], [6.644, 7.021, 20.728], [10.61, 8.52, 18.15], [10.261, 0.191, 14.418], [9.88, 7.451, 13.725], [2.162, 9.321, 19.468], [6.488, 7.21, 14.441], [8.427, 6.737, 14.874], [3.844, 7.288, 14.96], [7.174, 1.897, 17.681], [10.423, 0.516, 19.488], [8.057, 4.923, 13.432], [10.813, 1.884, 18.144], [3.616, 0.688, 20.193], [4.836, 9.291, 13.655], [6.391, 2.838, 14.359], [7.179, 0.227, 14.4], [5.596, 8.559, 19.216], [4.879, 9.929, 11.733], [1.876, 7.488, 18.43], [2.679, 8.807, 16.889], [3.403, 1.838, 13.556], [8.909, 2.732, 18.627], [3.402, 4.475, 16.476], [3.049, 10.606, 17.959], [8.838, 1.966, 15.995], [8.132, 3.302, 14.682], [6.432, 8.814, 11.475], [4.894, 9.848, 18.122], [5.793, 4.652, 12.357], [1.734, 0.86, 14.914], [8.894, 8.143, 19.939], [2.342, 1.95, 18.453], [5.846, 1.424, 16.531], [5.203, 1.105, 14.537], [9.361, 5.232, 19.56], [8.697, 0.053, 15.365]]}, "run_times": ["melt and quench of 2 cells with the learned potential PET-MAD, 64 runs (183 atoms): 2,606 to 5,944 s each on 4 vCPUs (AMD EPYC, Intel Xeon).", "r²SCAN relaxation, 127 runs (183 atoms): 111 to 763 s each on 16 vCPUs (AMD EPYC, Intel Xeon).", "HSE06 single point, 4 runs (183 atoms): 611 to 882 s each on 16 vCPUs (AMD EPYC, Intel Xeon)."]}